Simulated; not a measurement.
{"formula": "C13H11NO5", "space_group": "P-1", "property": "electric field gradients and quadrupole couplings", "method": {"name": "r²SCAN+rVV10", "program": "dft", "known_error": "In our tests on 74 crystals, 83 quadrupole couplings of various elements lay typically 10% from the measured ones, and within 25% four times in five, though small ones can be far off."}, "notes": ["The gradients are for atoms at rest. Vzz is the tensor's principal value of largest size. A coupling is the size of eQVzz/h, for the isotope's tabulated quadrupole moment Q (Stone, IAEA, INDC(NDS)-0833, 2021). A site's number counts its element's sites in the structure's order.", "Our tests had no ²H, and no ¹⁴N in a molecule. Where water or a CH₃, NH₃ or NH₄ group turns, a measured coupling is an average, and can be far smaller.", "The remaining notes are on the crystal's structure and ground state.", "In a crystal of molecules, the gap in r²SCAN+rVV10 was typically 35 to 45% narrower than by G₀W₀ in our tests."], "caution": "Some of these results are doubtful; see the notes after them.", "values": {"sites": {"C1": {"Vzz_1e21_V_per_m2": 2.35, "asymmetry": 0.18}, "C2": {"Vzz_1e21_V_per_m2": 2.7, "asymmetry": 0.23}, "C3": {"Vzz_1e21_V_per_m2": 2.66, "asymmetry": 0.34}, "C4": {"Vzz_1e21_V_per_m2": 4.4, "asymmetry": 0.12}, "C5": {"Vzz_1e21_V_per_m2": -2.52, "asymmetry": 0.04}, "C6": {"Vzz_1e21_V_per_m2": 3.3, "asymmetry": 0.17}, "C7": {"Vzz_1e21_V_per_m2": -2.97, "asymmetry": 0.12}, "C8": {"Vzz_1e21_V_per_m2": 2.21, "asymmetry": 0.43}, "C9": {"Vzz_1e21_V_per_m2": 3.78, "asymmetry": 0.99}, "C10": {"Vzz_1e21_V_per_m2": 3.5, "asymmetry": 0.77}, "C11": {"Vzz_1e21_V_per_m2": 3.41, "asymmetry": 0.47}, "C12": {"Vzz_1e21_V_per_m2": 3.34, "asymmetry": 0.44}, "C13": {"Vzz_1e21_V_per_m2": 3.68, "asymmetry": 0.3}, "H1": {"Vzz_1e21_V_per_m2": 2.89, "asymmetry": 0.05, "isotope": "2H", "quadrupole_coupling_size_MHz": 0.2, "highest_NQR_line_MHz": 0.152}, "H2": {"Vzz_1e21_V_per_m2": 2.86, "asymmetry": 0.06, "isotope": "2H", "quadrupole_coupling_size_MHz": 0.198, "highest_NQR_line_MHz": 0.151}, "H3": {"Vzz_1e21_V_per_m2": 2.84, "asymmetry": 0.03, "isotope": "2H", "quadrupole_coupling_size_MHz": 0.196, "highest_NQR_line_MHz": 0.149}, "H4": {"Vzz_1e21_V_per_m2": 2.87, "asymmetry": 0.04, "isotope": "2H", "quadrupole_coupling_size_MHz": 0.199, "highest_NQR_line_MHz": 0.151}, "H5": {"Vzz_1e21_V_per_m2": 2.86, "asymmetry": 0.03, "isotope": "2H", "quadrupole_coupling_size_MHz": 0.197, "highest_NQR_line_MHz": 0.149}, "H6": {"Vzz_1e21_V_per_m2": 2.78, "asymmetry": 0.07, "isotope": "2H", "quadrupole_coupling_size_MHz": 0.192, "highest_NQR_line_MHz": 0.147}, "H7": {"Vzz_1e21_V_per_m2": 2.9, "asymmetry": 0.09, "isotope": "2H", "quadrupole_coupling_size_MHz": 0.2, "highest_NQR_line_MHz": 0.155}, "H8": {"Vzz_1e21_V_per_m2": 1.55, "asymmetry": 0.18, "isotope": "2H", "quadrupole_coupling_size_MHz": 0.107, "highest_NQR_line_MHz": 0.085}, "H9": {"Vzz_1e21_V_per_m2": 2.55, "asymmetry": 0.14, "isotope": "2H", "quadrupole_coupling_size_MHz": 0.176, "highest_NQR_line_MHz": 0.138}, "H10": {"Vzz_1e21_V_per_m2": 2.3, "asymmetry": 0.16, "isotope": "2H", "quadrupole_coupling_size_MHz": 0.159, "highest_NQR_line_MHz": 0.126}, "H11": {"Vzz_1e21_V_per_m2": 2.84, "asymmetry": 0.04, "isotope": "2H", "quadrupole_coupling_size_MHz": 0.196, "highest_NQR_line_MHz": 0.149}, "O1": {"Vzz_1e21_V_per_m2": -15.5, "asymmetry": 0.01, "isotope": "17O", "quadrupole_coupling_size_MHz": 9.57, "highest_NQR_line_MHz": 2.87}, "O2": {"Vzz_1e21_V_per_m2": -11.7, "asymmetry": 0.65, "isotope": "17O", "quadrupole_coupling_size_MHz": 7.24, "highest_NQR_line_MHz": 2.03}, "O3": {"Vzz_1e21_V_per_m2": 12.0, "asymmetry": 0.08, "isotope": "17O", "quadrupole_coupling_size_MHz": 7.44, "highest_NQR_line_MHz": 2.23}, "O4": {"Vzz_1e21_V_per_m2": 14.8, "asymmetry": 0.52, "isotope": "17O", "quadrupole_coupling_size_MHz": 9.14, "highest_NQR_line_MHz": 2.62}, "O5": {"Vzz_1e21_V_per_m2": -12.5, "asymmetry": 0.62, "isotope": "17O", "quadrupole_coupling_size_MHz": 7.73, "highest_NQR_line_MHz": 2.18}, "N": {"Vzz_1e21_V_per_m2": 2.42, "asymmetry": 0.39, "Vzz_axis": "at 83° to the line to its nearest atom, an H", "isotope": "14N", "quadrupole_coupling_size_MHz": 1.19, "highest_NQR_line_MHz": 1.01}}}, "structure": {"cell": {"a": 7.067, "b": 7.416, "c": 11.46, "alpha": 74.69, "beta": 78.04, "gamma": 89.45}, "sites": [["C", "2i", 0.0193, 0.2571, 0.1514], ["C", "2i", 0.0317, 0.2791, 0.7091], ["C", "2i", 0.0732, 0.7735, 0.0691], ["C", "2i", 0.1103, 0.7767, 0.1849], ["C", "2i", 0.1153, 0.2857, 0.9338], ["C", "2i", 0.1681, 0.8017, 0.8511], ["C", "2i", 0.1639, 0.2988, 0.0452], ["C", "2i", 0.2152, 0.8195, 0.9581], ["C", "2i", 0.2143, 0.3372, 0.7172], ["C", "2i", 0.281, 0.8305, 0.485], ["C", "2i", 0.2949, 0.0355, 0.465], ["C", "2i", 0.3393, 0.1565, 0.3531], ["C", "2i", 0.3564, 0.3624, 0.335], ["H", "2i", 0.0057, 0.2842, 0.6186], ["H", "2i", 0.0474, 0.271, 0.238], ["H", "2i", 0.2538, 0.8193, 0.19], ["H", "2i", 0.2754, 0.8314, 0.7651], ["H", "2i", 0.2625, 0.0847, 0.5477], ["H", "2i", 0.3296, 0.3856, 0.6367], ["H", "2i", 0.3606, 0.861, 0.9603], ["H", "2i", 0.3417, 0.6279, 0.4064], ["H", "2i", 0.3859, 0.3904, 0.8269], ["H", "2i", 0.3663, 0.3898, 0.1124], ["H", "2i", 0.3694, 0.1066, 0.2706], ["O", "2i", 0.2035, 0.7269, 0.5855], ["O", "2i", 0.3322, 0.4233, 0.4292], ["O", "2i", 0.3564, 0.7733, 0.3865], ["O", "2i", 0.3472, 0.3518, 0.037], ["O", "2i", 0.3991, 0.464, 0.2241], ["N", "2i", 0.2512, 0.3373, 0.826]], "relaxed_in": "r²SCAN+rVV10", "starting_structure": "a measured one from the Crystallography Open Database"}, "ground_state": {"method": "r²SCAN+rVV10", "program": "dft", "energy_above_hull_meV_per_atom": 205, "magnetic_order": "none"}, "notes_on_the_results": {"notes": ["By Löwdin's projections, N's p orbital along the axis of Vzz holds 1.19 electrons, and the two across it 1.37 each on average. These counts move charge from anions to cations, so they compare only between sites with like neighbours, and to about 0.03 electron. In our tests an imbalance of under 0.2 electron followed the gradient poorly.", "Where the asymmetry is near 1, Vzz's sign and axis say little.", "The remaining notes are on the crystal's structure and ground state.", "Its volume ends 5% smaller than in the measured structure from which it began. The calculation leaves out thermal and zero-point expansion."]}, "run_times": {"this_property": ["r²SCAN+rVV10 single point with electric field gradients (60 atoms, 72 k-points): 26 s on 16 vCPUs (AMD EPYC).", "r²SCAN+rVV10 single point (60 atoms, 72 k-points): 36 s on 16 vCPUs (AMD EPYC).", "Together these used 17 vCPU-minutes."]}}